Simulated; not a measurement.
{"conductor": "WC (WC type)", "space_group": "P-6m2 (187)", "shape": "a free-standing (11-20) film", "atoms_in_the_bare_cut's_repeat": "W21C21", "nominal_thickness_nm_at_r²SCAN's_lattice": 3.06, "series": ["The (11-20) films of WC (WC type)", "Conductors' bare films of about 3 nm in thickness"], "about": "The ballistic conductance counts the channels that are open along the current, with the atoms at rest. It's the most that this perfect periodic structure could pass, with ideal contacts, and isn't a resistivity: a real line conducts far less once it's longer than a mean free path, and roughness can scatter its surface's states most.", "method": "Plane-wave PAW DFT in VASP, in r²SCAN, PBEsol, RPBE and PBEsol+SOC, at 450 eV, with the datasets C and W_sv, about 15 Å of vacuum and no dipole correction. The structure is r²SCAN's, and in PBEsol and RPBE it's scaled evenly to that method's own bulk volume, without being relaxed again. PBEsol+SOC adds spin–orbit coupling to PBEsol's converged potential, without further self-consistency. The self-consistent run, which gives the work function, has a Gaussian smearing of 0.06 eV, and k-points that span 60 Å or more. In its fixed potential we took the bands and their slopes at 252 k-points in r²SCAN. Our own script then continued each level linearly across its cell of that mesh, found the chemical potential at 300 K, and averaged the number of open channels over the electrons' energies. The bulk's values are calculated likewise, along the same direction. The nominal thickness is that of a layer that holds the conductor's atoms at the bulk's mean volume for an atom. The excess energy is at 0 K, over as much of the bulk crystal as its atoms make. 1 fΩ m² is 10⁻¹⁵ Ω m², and one quantum is 77.5 µS.", "structure_found_by": "It's a flat cut through the crystal. It keeps r²SCAN's bulk lattice along its plane, in the shortest repeat. PBEsol relaxed all its atoms, both as cut and from a shaken start with no symmetry. The shaken one ended no lower, to within 11 meV, so r²SCAN then relaxed the other. Longer repeats and other packings weren't searched, so it needn't be the lowest form, and a real film might reconstruct or break up. r²SCAN's relaxation has 0.1 eV of smearing, and k-points that span 40 Å or more. With those it also tried a start with parallel moments and one with mixed signs. The cell is 0.015 eV lower with moments, so it was relaxed again with them, and the other methods start from those. Each method's final run also started from larger moments, whose state is taken, with no further relaxation, if it's over 3 meV lower. Another magnetic order may be lower still.", "tests": "Our sums gave free electrons' exact conductance within 1% in one, two and three dimensions, but they can miscount at a node or a small gap, usually upwards, unless the mesh there is very fine. Several metals' bulk conductances are within about 1% of those that a second code, our DFT code, gave by another method, and CoSi's and CuAl2's within 3%. A finer mesh moved most tested bulks' by at most about 1%. In seven films, of Cu, Ru, Mo, NiAl, MoP, CoSi and NbAs, a cutoff of 600 eV, 5 Å more vacuum, denser k-points or a finer mesh for the bands moved r²SCAN's conductance by at most 1.1%, its excess energy by 0.4% and its work function by 0.03 eV (0.7%). ", "lab_check": "The conductance hasn't been checked against measurements. The work functions missed our check, on 24 clean faces of ten elements, in films of 1.5 nm or more, against Derry, Kern and Worth's recommended values (as arXiv:1902.07811 quotes them). On average r²SCAN's were 0.28 eV (5.9%) off, PBEsol's 0.20 eV (4.2%) and RPBE's 0.41 eV (8.7%), mostly too low, where our mark was 5%. Their changes between faces were 38 to 43% off, against a mark of 35%, though about 89% had the right sign.", "doubts": ["Some of these results are doubtful; see the notes after them."], "results": {"r²SCAN": {"ballistic_conductance_along": {"[0001]": {"in_quanta_of_2e2_over_h_per_nm_of_width": 11.3, "per_area_of_the_cross_section_per_fOhm_m2": 0.286, "the_bulk's_per_fOhm_m2": 0.221, "over_the_bulk's": 1.29, "quanta_with_the_chemical_potential_shifted_by_eV": {"-0.2": 12.6, "-0.1": 11.9, "+0.1": 11.6, "+0.2": 11.9}, "percent_in_the_up_spin": 58, "conductivity_over_the_bulk's_if_all_states_had_one_lifetime": 1.07}, "[1-100]": {"in_quanta_of_2e2_over_h_per_nm_of_width": 10.2, "per_area_of_the_cross_section_per_fOhm_m2": 0.258, "the_bulk's_per_fOhm_m2": 0.264, "over_the_bulk's": 0.977, "quanta_with_the_chemical_potential_shifted_by_eV": {"-0.2": 13.1, "-0.1": 12.1, "+0.1": 9.34, "+0.2": 9.31}, "percent_in_the_up_spin": 54, "conductivity_over_the_bulk's_if_all_states_had_one_lifetime": 0.804}}, "density_of_states_at_the_chemical_potential_per_eV_and_atom_of_the_conductor": 0.165, "the_bulk's_density_of_states": 0.135, "work_function_eV": 4.79, "excess_energy_eV_per_atom": 0.171, "excess_energy_per_nominal_surface_J_m2": 4.0, "moments_in_the_atoms'_spheres_muB": {"least": -0.02, "most": 0.15, "sum": 0.24}}, "PBEsol": {"lengths_scaled_by": 0.9952, "ballistic_conductance_along": {"[0001]": {"in_quanta_of_2e2_over_h_per_nm_of_width": 12.2, "per_area_of_the_cross_section_per_fOhm_m2": 0.31, "the_bulk's_per_fOhm_m2": 0.245, "over_the_bulk's": 1.26, "quanta_with_the_chemical_potential_shifted_by_eV": {"-0.2": 12.3, "-0.1": 11.9, "+0.1": 14.3, "+0.2": 13.6}, "conductivity_over_the_bulk's_if_all_states_had_one_lifetime": 0.912}, "[1-100]": {"in_quanta_of_2e2_over_h_per_nm_of_width": 10.8, "per_area_of_the_cross_section_per_fOhm_m2": 0.274, "the_bulk's_per_fOhm_m2": 0.303, "over_the_bulk's": 0.903, "quanta_with_the_chemical_potential_shifted_by_eV": {"-0.2": 13.7, "-0.1": 12.3, "+0.1": 11.5, "+0.2": 10.6}, "conductivity_over_the_bulk's_if_all_states_had_one_lifetime": 0.716}}, "density_of_states_at_the_chemical_potential_per_eV_and_atom_of_the_conductor": 0.215, "the_bulk's_density_of_states": 0.15, "work_function_eV": 4.71, "excess_energy_eV_per_atom": 0.176, "excess_energy_per_nominal_surface_J_m2": 4.17, "moments_in_the_atoms'_spheres_muB": "none"}, "RPBE": {"lengths_scaled_by": 1.0065, "ballistic_conductance_along": {"[0001]": {"in_quanta_of_2e2_over_h_per_nm_of_width": 11.8, "per_area_of_the_cross_section_per_fOhm_m2": 0.297, "the_bulk's_per_fOhm_m2": 0.229, "over_the_bulk's": 1.3, "quanta_with_the_chemical_potential_shifted_by_eV": {"-0.2": 12.2, "-0.1": 11.4, "+0.1": 12.8, "+0.2": 13.3}, "percent_in_the_up_spin": 54, "conductivity_over_the_bulk's_if_all_states_had_one_lifetime": 0.942}, "[1-100]": {"in_quanta_of_2e2_over_h_per_nm_of_width": 10.2, "per_area_of_the_cross_section_per_fOhm_m2": 0.257, "the_bulk's_per_fOhm_m2": 0.275, "over_the_bulk's": 0.936, "quanta_with_the_chemical_potential_shifted_by_eV": {"-0.2": 13.2, "-0.1": 11.7, "+0.1": 10.2, "+0.2": 10.3}, "percent_in_the_up_spin": 53, "conductivity_over_the_bulk's_if_all_states_had_one_lifetime": 0.743}}, "density_of_states_at_the_chemical_potential_per_eV_and_atom_of_the_conductor": 0.215, "the_bulk's_density_of_states": 0.151, "work_function_eV": 4.49, "excess_energy_eV_per_atom": 0.152, "excess_energy_per_nominal_surface_J_m2": 3.51, "moments_in_the_atoms'_spheres_muB": {"least": 0.0, "most": 0.05, "sum": 0.1}}, "PBEsol+SOC": {"lengths_scaled_by": 0.9952, "ballistic_conductance_along": {"[0001]": {"in_quanta_of_2e2_over_h_per_nm_of_width": 12.3, "per_area_of_the_cross_section_per_fOhm_m2": 0.312, "the_bulk's_per_fOhm_m2": 0.239, "over_the_bulk's": 1.3, "quanta_with_the_chemical_potential_shifted_by_eV": {"-0.2": 12.0, "-0.1": 12.0, "+0.1": 13.0, "+0.2": 12.7}, "conductivity_over_the_bulk's_if_all_states_had_one_lifetime": 0.942}, "[1-100]": {"in_quanta_of_2e2_over_h_per_nm_of_width": 10.6, "per_area_of_the_cross_section_per_fOhm_m2": 0.27, "the_bulk's_per_fOhm_m2": 0.298, "over_the_bulk's": 0.908, "quanta_with_the_chemical_potential_shifted_by_eV": {"-0.2": 12.5, "-0.1": 11.8, "+0.1": 10.5, "+0.2": 10.3}, "conductivity_over_the_bulk's_if_all_states_had_one_lifetime": 0.705}}, "density_of_states_at_the_chemical_potential_per_eV_and_atom_of_the_conductor": 0.222, "the_bulk's_density_of_states": 0.156}}, "agreement_on_the_conductance_per_area": {"[0001]": {"range_across_methods_as_percent_of_their_mean": 9, "it_is": "above the bulk's in every method"}, "[1-100]": {"range_across_methods_as_percent_of_their_mean": 6, "it_is": "within 3% of the bulk's in at least one method"}}, "inside_the_film": {"about": "In r²SCAN. The shares of the conductance along [0001] weigh each state by its projections on the atoms' spheres, which favour d orbitals.", "layers": 21, "spacings_of_the_top_layers_in_the_bulk_and_here_A": [[1.458, 1.319], [1.458, 1.473], [1.458, 1.451]], "percent_of_the_conductance_by_layer_from_the_top": [["WC", 13.8], ["WC", 7.9], ["WC", 6.0], ["WC", 3.1], ["WC", 2.9], ["WC", 2.7], ["WC", 2.6], ["WC", 2.9], ["WC", 3.1], ["WC", 3.4], ["WC", 3.3], ["WC", 3.4], ["WC", 3.1], ["WC", 2.9], ["WC", 2.6], ["WC", 2.7], ["WC", 2.9], ["WC", 3.1], ["WC", 6.0], ["WC", 7.9], ["WC", 13.8]], "surface_states": {"about": "States with over three quarters of their weight within 5 Å of the outermost atoms. We haven't tested which of them are topological.", "percent_of_the_conductance": 48, "percent_of_the_atoms_that_lie_there": 38}}, "structure_in_r²SCAN": {"repeat_A": [[2.8405, 0.0, 0.0], [0.0, 5.0513, 0.0]], "currents'_directions": {"[0001]": [1.0, 0.0, 0.0], "[1-100]": [0.0, 1.0, 0.0]}, "atoms_A": [["C", 1.42, 1.548, 7.673], ["W", 0.0, 0.089, 7.615], ["C", 1.42, 4.188, 8.961], ["W", 0.0, 2.518, 8.964], ["C", 1.42, 1.681, 10.436], ["W", 0.0, -0.005, 10.435], ["C", 1.42, 4.21, 11.89], ["W", 0.0, 2.527, 11.884], ["C", 1.42, 1.683, 13.342], ["W", 0.0, 0.001, 13.347], ["C", 1.42, 4.213, 14.804], ["W", 0.0, 2.529, 14.802], ["C", 1.42, 1.69, 16.262], ["W", 0.0, 0.006, 16.262], ["C", 1.42, 4.217, 17.722], ["W", 0.0, 2.533, 17.721], ["C", 1.42, 1.694, 19.181], ["W", 0.0, 0.008, 19.182], ["C", 1.42, 4.22, 20.641], ["W", 0.0, 2.535, 20.641], ["C", 1.42, 1.695, 22.1], ["W", 0.0, 0.009, 22.1], ["C", 1.42, 4.22, 23.559], ["W", 0.0, 2.535, 23.559], ["C", 1.42, 1.694, 25.019], ["W", 0.0, 0.008, 25.018], ["C", 1.42, 4.217, 26.478], ["W", 0.0, 2.533, 26.479], ["C", 1.42, 1.69, 27.938], ["W", 0.0, 0.006, 27.938], ["C", 1.42, 4.213, 29.396], ["W", 0.0, 2.529, 29.398], ["C", 1.42, 1.683, 30.858], ["W", 0.0, 0.001, 30.853], ["C", 1.42, 4.21, 32.31], ["W", 0.0, 2.527, 32.316], ["C", 1.42, 1.681, 33.764], ["W", 0.0, -0.005, 33.765], ["C", 1.42, 4.188, 35.239], ["W", 0.0, 2.518, 35.236], ["C", 1.42, 1.548, 36.527], ["W", 0.0, 0.089, 36.585]], "their_moments_muB": [-0.02, 0.16, 0.0, 0.0, 0.0, -0.01, 0.0, 0.0, 0.0, 0.0, 0.0, 0.0, 0.0, 0.0, 0.0, 0.0, 0.0, 0.0, 0.0, 0.0, 0.0, 0.0, 0.0, 0.0, 0.0, 0.0, 0.0, 0.0, 0.0, 0.0, 0.0, 0.0, 0.0, 0.0, 0.0, 0.0, 0.0, -0.01, 0.0, 0.0, -0.02, 0.16]}, "notes_on_the_results": {"doubts": ["It has moments in r²SCAN, unlike the bulk in these runs. r²SCAN tends to overestimate a metal's moments, so they may be too large or spurious.", "The methods differ by over half on the largest moment, which is part of their spread."]}, "run_times": ["r²SCAN relaxation of a bulk crystal, in VASP, 2 runs (2 atoms): 16 to 41 s each on 16 vCPUs (AMD EPYC, Intel Xeon).", "r²SCAN bands of a bulk crystal, in VASP (2 atoms): 1,062 s on 16 vCPUs (AMD EPYC).", "PBEsol relaxation of a bulk crystal, in VASP, 2 runs (2 atoms): 11 to 50 s each on 16 vCPUs (AMD EPYC, Intel Xeon).", "PBEsol bands of a bulk crystal, in VASP (2 atoms): 257 s on 16 vCPUs (AMD EPYC).", "RPBE relaxation of a bulk crystal, in VASP, 2 runs (2 atoms): 10 to 38 s each on 16 vCPUs (AMD EPYC, Intel Xeon).", "RPBE bands of a bulk crystal, in VASP (2 atoms): 310 s on 16 vCPUs (AMD EPYC).", "PBEsol bands with spin–orbit coupling of a bulk crystal, in VASP (2 atoms): 1,563 s on 16 vCPUs (AMD EPYC).", "PBEsol relaxation of a film, in VASP, 2 runs (42 atoms): 4,037 to 6,434 s each on 32 vCPUs (AMD EPYC, Intel Xeon).", "r²SCAN relaxation of a film, in VASP, 2 runs (42 atoms): 7,956 to 10,383 s each on 32 vCPUs (AMD EPYC, Intel Xeon).", "r²SCAN single point of a film, in VASP, 3 runs (42 atoms): 6,454 to 6,781 s each on 32 vCPUs (AMD EPYC, Intel Xeon).", "r²SCAN bands of a film, in VASP (42 atoms): 40,489 s on 32 vCPUs (AMD EPYC).", "r²SCAN single point of a bulk crystal, in VASP (2 atoms): 112 s on 16 vCPUs (Intel Xeon).", "PBEsol bands of a film, in VASP (42 atoms): 14,131 s on 32 vCPUs (AMD EPYC).", "PBEsol single point of a film, in VASP (42 atoms): 5,722 s on 32 vCPUs (AMD EPYC).", "PBEsol single point of a bulk crystal, in VASP (2 atoms): 64 s on 16 vCPUs (Intel Xeon).", "RPBE bands of a film, in VASP (42 atoms): 11,677 s on 32 vCPUs (AMD EPYC).", "RPBE single point of a film, in VASP (42 atoms): 4,397 s on 32 vCPUs (AMD EPYC).", "RPBE single point of a bulk crystal, in VASP (2 atoms): 48 s on 16 vCPUs (AMD EPYC).", "PBEsol bands with spin–orbit coupling of a film, in VASP (42 atoms): 21,126 s on 32 vCPUs (AMD EPYC)."]}